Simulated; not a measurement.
{"material": "amorphous SiO₂/largely crystalline HfO₂ with an oxide layer of La, at 10.9×10¹⁴ cations/cm²", "family": "thinner and thicker dipole layers between amorphous silica and largely crystalline hafnia", "design": {"dopant": "La", "codopant": null, "share": 50, "cations": 12}, "added_cations_1e14_per_cm2": {"La": 10.88}, "method": "Learned potentials made this structure. NEP89 quenched the two films, and PET-MAD relaxed them, and then, with every mass set to 25 u, melted the middle of the stack at 5000 K, held it at 3200 K for 4.5 ps, cooled it to 1400 K in 9 ps and then to 100 K, and relaxed it. r²SCAN at 500 eV (PAW, Γ point, dipole correction) then relaxed it for up to 12 steps, towards 0.12 eV/Å. Atoms tagged 0 stayed where the potentials put them, and those tagged 2 moved as one body. The undoped stacks' and crystalline oxides' values were calculated beforehand in the DFT code, with the same PAW files. A threshold shift is the vacuum step of a blank, which is the same stack with a layer of HfO₂, less this stack's. The blank's layer has as many cations as this one. What HSE06 adds to the blank is taken from a blank with eight. No cell was tested for whether bonds still join the silica to the hafnia.", "check_against_measurements": "At this dose the method failed its check. With La, Al and Y, mean shifts from the blank were 0.37 V off, where predicting no shift gives 0.29, though the three came out in the measured order. From the stack with no layer, which wasn't the check's zero, they were 0.20 V off. The measured values were interpolated or scaled from other doses, and the other elements and quantities are unchecked at this one. Measured with La alone, in other stacks: −55 mV for each 10¹⁴/cm² (Suarez-Segovia et al., IEEE Electron Device Letters), and −0.35 V from a cap of unknown dose (Sato et al., VLSI Symposium 2008).", "limits": "There is no silicon channel, gate metal or fixed charge, and the layer was put at the interface by hand. The potentials have no explicit long-range electrostatics. PET-MAD's energies favour large dipoles more than r²SCAN's do, so it probably exaggerates differences between layers. The slab's free faces can set its gap. The melt's height is fixed by an assumed volume for each oxide, which the added thickness mostly repeats.", "note": "This is one small glass. Its step scatters from glass to glass by 0.6 to 1.2 V, depending on the layer, so only the mean of many is a prediction. A state's shares are as the DFT code divides it among the atoms, and another division would give other shares.", "zero_of_the_shifts": "The blank only adds HfO₂ to HfO₂, which should shift nothing, yet its vacuum step lies 0.41 ± 0.05 V from that of the stack with no layer, for an unknown cause. So the zero of these shifts is unsure by about that much, and those from the blank were mostly more negative than the measured ones.", "threshold_shift_of_all_cells_V": {"mean": -0.911, "standard_error": 0.063, "cells": 128, "mean_from_the_stack_with_no_layer": -0.501}, "r2SCAN": {"vacuum_step_hafnia_less_silica_eV": -0.997, "slab_gap_eV": 3.39, "highest_filled_state_shares": {"Si": 0.0, "O": 0.95, "Hf": 0.04, "La": 0.01}, "lowest_empty_state_shares": {"Si": 0.0, "O": 0.33, "Hf": 0.45, "La": 0.22}, "threshold_shift_V": -0.69, "largest_force_left_eV_per_angstrom": 0.11, "dopants": {"La": {"effective_coordination_number": 5.58, "oxygen_bond_angstrom": 2.436, "share_of_its_oxygens_on_Si": 0.45, "share_of_its_oxygens_on_Hf": 0.5}}, "Si_O_Si_bridges": 38, "oxygens_on_one_Si": 20, "O_O_bonds": 0}, "structure_from_the_learned_potentials": {"cell_angstrom": [10.5, 10.5, 31.0], "elements": "Si O Si O O O O O O Si O O O O Si Si O Si O Si O O O O Si O Si Si O O Si O O Si Si Si O O O Si O Si O O O Si Si Si Si O O O O O O O O O O O Si Si O O Si O O Si O O O O Hf O O O O O O O O O O O Hf Hf Hf O Hf O O O O O Hf Hf O O Hf O Hf O O O Hf O O O O Hf Hf O O Hf O O O O Hf Hf O O Hf Hf O O Hf O O Hf O O O Hf Hf O O O Hf O Hf O Hf O O O La O La O O La La La O O O La La O O La O La O O O O La La O La O O", "tags": "111010101100101011100001100001100000100110101101111001101110001000011100111121222112111212221112212122221211222122212111211211122111122112212222111111111111111111111111111111", "positions_angstrom": [[7.298, 5.901, 15.991], [0.022, 0.972, 10.508], [2.688, 8.234, 11.908], [9.895, 1.526, 6.202], [4.53, 3.131, 10.332], [2.95, 8.216, 5.48], [3.85, 7.343, 12.592], [3.954, 6.67, 8.905], [8.886, 2.347, 12.368], [8.942, 0.414, 15.461], [7.539, 0.433, 5.433], [5.524, 9.154, 5.405], [1.343, 7.191, 11.86], [8.316, 4.594, 7.845], [5.847, 10.082, 10.646], [4.426, 3.384, 8.728], [3.539, 1.646, 12.494], [7.246, 4.512, 9.079], [2.202, 2.149, 10.432], [0.412, 2.685, 6.745], [1.203, 8.597, 7.391], [1.874, 0.763, 8.369], [1.94, 2.366, 6.328], [7.357, 5.941, 9.928], [8.253, 6.259, 11.278], [10.326, 4.081, 6.18], [7.068, 9.426, 5.875], [8.041, 10.284, 8.475], [0.317, 2.795, 8.374], [5.479, 8.633, 10.018], [2.597, 3.579, 14.826], [9.375, 7.399, 7.425], [2.1, 6.208, 6.974], [9.219, 7.242, 5.808], [4.06, 9.236, 6.134], [2.875, 1.327, 7.179], [2.183, 4.708, 15.938], [3.12, 4.274, 8.399], [8.546, 5.795, 5.483], [7.706, 3.344, 11.92], [8.139, 7.689, 11.964], [1.636, 7.568, 6.201], [7.313, 7.04, 17.16], [5.764, 4.244, 8.374], [7.566, 3.42, 10.254], [3.76, 1.82, 10.932], [8.265, 1.59, 6.31], [4.134, 8.258, 9.192], [0.555, 6.785, 10.508], [4.62, 0.586, 10.254], [7.412, 10.307, 9.986], [0.289, 7.352, 5.275], [3.415, 0.221, 6.136], [9.842, 5.862, 11.043], [2.946, 8.603, 10.287], [9.588, 9.929, 8.139], [9.312, 1.821, 16.197], [6.167, 10.258, 12.204], [7.589, 0.381, 14.5], [7.849, 1.303, 7.889], [10.303, 8.498, 8.189], [2.657, 5.803, 8.449], [1.462, 5.926, 9.514], [7.112, 9.356, 7.507], [8.732, 4.411, 6.302], [4.313, 8.902, 7.686], [8.168, 8.371, 5.274], [0.97, 1.646, 9.407], [2.13, 9.509, 12.741], [10.451, 8.08, 9.741], [4.19, 2.051, 7.825], [7.878, 3.098, 5.809], [2.901, 7.838, 18.276], [2.386, 1.131, 19.946], [4.065, 7.576, 21.374], [1.108, 6.186, 21.776], [0.754, 4.297, 25.725], [5.652, 0.886, 19.84], [4.256, 4.297, 25.726], [0.755, 9.546, 25.726], [9.507, 1.888, 23.716], [0.701, 3.439, 21.723], [7.826, 2.304, 18.395], [7.756, 9.545, 25.725], [5.986, 1.804, 21.608], [2.58, 4.685, 17.912], [6.15, 3.158, 17.727], [4.257, 9.546, 25.726], [2.383, 2.31, 21.51], [6.006, 9.863, 23.906], [6.004, 1.89, 23.716], [9.507, 9.862, 23.905], [7.831, 0.635, 22.044], [2.524, 4.21, 20.083], [2.041, 7.926, 21.803], [2.505, 8.395, 25.296], [4.252, 7.105, 25.663], [6.28, 4.495, 19.418], [9.507, 3.146, 25.298], [9.683, 1.016, 19.804], [4.256, 5.73, 24.196], [7.758, 4.296, 25.726], [7.758, 7.104, 25.666], [4.257, 1.856, 25.673], [0.77, 10.118, 19.536], [2.505, 4.615, 23.907], [4.424, 0.32, 22.058], [1.29, 8.987, 17.777], [9.507, 4.61, 23.903], [6.006, 3.145, 25.299], [9.507, 8.395, 25.297], [4.541, 9.205, 18.414], [0.756, 7.104, 25.67], [4.257, 0.484, 24.2], [2.5, 7.141, 23.712], [2.549, 8.983, 20.07], [0.757, 1.855, 25.672], [4.057, 3.977, 14.209], [4.781, 9.445, 20.505], [9.934, 2.32, 18.074], [2.508, 1.893, 23.718], [7.59, 3.114, 21.631], [9.526, 2.025, 21.594], [2.506, 3.147, 25.3], [0.756, 0.936, 22.092], [8.858, 5.698, 15.566], [0.569, 4.922, 20.19], [6.007, 4.613, 23.908], [6.007, 7.139, 23.714], [7.926, 4.74, 20.473], [0.413, 8.936, 21.421], [9.449, 8.984, 19.248], [5.622, 1.506, 16.761], [7.757, 0.48, 24.198], [0.755, 5.732, 24.196], [0.69, 3.892, 18.2], [7.645, 5.924, 22.01], [7.756, 1.854, 25.668], [0.757, 0.483, 24.199], [9.505, 3.545, 20.022], [7.758, 5.73, 24.196], [9.509, 7.138, 23.714], [6.006, 8.396, 25.296], [2.507, 9.867, 23.909], [3.343, 7.762, 16.344], [8.696, 9.746, 16.599], [0.009, 5.718, 14.023], [3.954, 6.084, 18.56], [5.235, 1.5, 14.25], [1.4, 6.358, 18.68], [4.057, 3.307, 17.985], [3.384, 1.094, 17.61], [0.996, 1.56, 12.675], [5.269, 5.466, 13.059], [6.297, 6.52, 14.826], [6.666, 4.448, 16.372], [0.497, 7.44, 15.224], [1.863, 9.26, 15.137], [8.728, 8.076, 21.424], [4.126, 10.136, 15.297], [0.869, 0.974, 17.888], [7.612, 10.43, 18.774], [2.73, 2.06, 15.396], [5.474, 8.517, 16.075], [7.885, 5.02, 12.343], [6.297, 3.116, 12.685], [1.38, 3.676, 13.705], [10.15, 0.072, 14.32], [9.766, 7.491, 17.454], [8.458, 10.173, 12.415], [6.643, 8.857, 20.419], [4.509, 5.295, 20.657], [4.373, 3.076, 21.647], [9.338, 6.131, 19.868]]}, "structure_after_r2SCAN": {"cell_angstrom": [10.5, 10.5, 31.0], "elements": "Si O Si O O O O O O Si O O O O Si Si O Si O Si O O O O Si O Si Si O O Si O O Si Si Si O O O Si O Si O O O Si Si Si Si O O O O O O O O O O O Si Si O O Si O O Si O O O O Hf O O O O O O O O O O O Hf Hf Hf O Hf O O O O O Hf Hf O O Hf O Hf O O O Hf O O O O Hf Hf O O Hf O O O O Hf Hf O O Hf Hf O O Hf O O Hf O O O Hf Hf O O O Hf O Hf O Hf O O O La O La O O La La La O O O La La O O La O La O O O O La La O La O O", "tags": "111010101100101011100001100001100000100110101101111001101110001000011100111121222112111212221112212122221211222122212111211211122111122112212222111111111111111111111111111111", "positions_angstrom": [[7.329, 6.018, 15.65], [-0.022, 0.926, 10.451], [2.676, 8.242, 11.809], [9.895, 1.526, 6.202], [4.515, 3.119, 10.325], [2.95, 8.216, 5.48], [3.864, 7.336, 12.403], [3.954, 6.67, 8.905], [9.096, 2.579, 12.316], [8.982, 0.533, 15.159], [7.539, 0.433, 5.433], [5.524, 9.154, 5.405], [1.328, 7.194, 11.815], [8.316, 4.594, 7.845], [5.808, 10.069, 10.616], [4.426, 3.384, 8.728], [3.517, 1.633, 12.43], [7.244, 4.527, 9.055], [2.173, 2.156, 10.382], [0.412, 2.685, 6.745], [1.203, 8.597, 7.391], [1.874, 0.763, 8.369], [1.94, 2.366, 6.328], [7.32, 5.975, 9.866], [8.258, 6.296, 11.182], [10.326, 4.081, 6.18], [7.068, 9.426, 5.875], [8.041, 10.284, 8.475], [0.317, 2.795, 8.374], [5.459, 8.612, 10.007], [2.644, 3.667, 14.522], [9.375, 7.399, 7.425], [2.1, 6.208, 6.974], [9.219, 7.242, 5.808], [4.06, 9.236, 6.134], [2.875, 1.327, 7.179], [2.189, 4.874, 15.539], [3.12, 4.274, 8.399], [8.546, 5.795, 5.483], [7.82, 3.427, 11.857], [8.196, 7.753, 11.8], [1.636, 7.568, 6.201], [7.284, 7.162, 16.813], [5.764, 4.244, 8.374], [7.643, 3.448, 10.2], [3.721, 1.799, 10.877], [8.265, 1.59, 6.31], [4.118, 8.258, 9.173], [0.546, 6.776, 10.469], [4.59, 0.568, 10.2], [7.37, 10.312, 9.954], [0.289, 7.352, 5.275], [3.415, 0.221, 6.136], [9.827, 5.844, 10.949], [2.886, 8.62, 10.189], [9.588, 9.929, 8.139], [9.384, 1.978, 15.779], [6.156, 10.221, 12.16], [7.636, 0.458, 14.218], [7.849, 1.303, 7.889], [10.303, 8.498, 8.189], [2.657, 5.803, 8.449], [1.455, 5.909, 9.496], [7.112, 9.356, 7.507], [8.732, 4.411, 6.302], [4.313, 8.902, 7.686], [8.168, 8.371, 5.274], [0.94, 1.628, 9.386], [2.15, 9.523, 12.616], [10.454, 8.09, 9.734], [4.19, 2.051, 7.825], [7.878, 3.098, 5.809], [2.95, 7.924, 17.934], [2.413, 1.272, 19.536], [4.099, 7.643, 20.938], [1.108, 6.306, 21.371], [0.784, 4.432, 25.278], [5.647, 1.0, 19.41], [4.285, 4.433, 25.278], [0.784, 9.682, 25.279], [9.536, 2.023, 23.269], [0.728, 3.571, 21.322], [7.889, 2.451, 17.984], [7.785, 9.681, 25.278], [6.018, 1.929, 21.174], [2.635, 4.784, 17.514], [6.2, 3.283, 17.332], [4.286, 9.681, 25.278], [2.421, 2.461, 21.08], [6.036, 9.998, 23.459], [6.033, 2.025, 23.269], [9.536, 9.998, 23.458], [7.855, 0.757, 21.591], [2.561, 4.291, 19.679], [2.076, 8.035, 21.38], [2.534, 8.531, 24.849], [4.282, 7.241, 25.216], [6.335, 4.628, 18.971], [9.536, 3.282, 24.851], [9.738, 1.156, 19.387], [4.286, 5.866, 23.748], [7.787, 4.432, 25.279], [7.788, 7.24, 25.219], [4.286, 1.991, 25.226], [0.811, 10.248, 19.164], [2.535, 4.75, 23.46], [4.467, 0.444, 21.636], [1.336, 9.077, 17.466], [9.536, 4.746, 23.456], [6.036, 3.281, 24.852], [9.536, 8.53, 24.85], [4.607, 9.275, 18.032], [0.785, 7.24, 25.223], [4.287, 0.619, 23.753], [2.529, 7.277, 23.265], [2.616, 9.136, 19.693], [0.786, 1.991, 25.224], [4.174, 3.953, 14.047], [4.821, 9.559, 20.102], [10.003, 2.439, 17.667], [2.537, 2.029, 23.27], [7.613, 3.235, 21.172], [9.562, 2.165, 21.159], [2.535, 3.283, 24.853], [0.787, 1.068, 21.647], [8.904, 5.792, 15.336], [0.613, 5.045, 19.784], [6.036, 4.749, 23.46], [6.036, 7.274, 23.267], [7.973, 4.863, 20.025], [0.469, 9.063, 21.032], [9.478, 9.127, 18.905], [5.731, 1.58, 16.428], [7.786, 0.616, 23.751], [0.785, 5.868, 23.749], [0.742, 4.013, 17.773], [7.679, 6.032, 21.562], [7.785, 1.99, 25.221], [0.787, 0.618, 23.752], [9.558, 3.673, 19.603], [7.788, 5.865, 23.749], [9.538, 7.274, 23.267], [6.035, 8.531, 24.849], [2.536, 10.002, 23.461], [3.346, 7.826, 16.006], [8.761, 9.895, 16.312], [0.148, 5.772, 13.875], [4.008, 6.17, 18.136], [5.332, 1.533, 14.014], [1.473, 6.453, 18.349], [4.105, 3.418, 17.554], [3.46, 1.171, 17.25], [0.94, 1.705, 12.609], [5.277, 5.459, 12.823], [6.379, 6.65, 14.455], [6.673, 4.558, 15.958], [0.501, 7.568, 15.028], [1.829, 9.424, 14.966], [8.755, 8.199, 21.002], [4.089, 10.286, 15.152], [0.902, 1.056, 17.471], [7.637, 10.571, 18.393], [2.55, 2.169, 15.129], [5.466, 8.586, 15.726], [7.869, 5.102, 12.262], [6.408, 3.1, 12.548], [1.536, 3.843, 13.308], [10.168, 0.117, 14.04], [9.763, 7.585, 17.14], [8.521, 10.093, 12.216], [6.675, 8.968, 20.024], [4.571, 5.403, 20.221], [4.422, 3.202, 21.23], [9.372, 6.249, 19.4]]}, "run_times": ["melt and quench of 2 cells with the learned potential PET-MAD, 64 runs (174 atoms): 2,395 to 6,739 s each on 4 vCPUs (AMD EPYC, Intel Xeon).", "r²SCAN relaxation, 128 runs (174 atoms): 139 to 1,175 s each on 16 vCPUs (AMD EPYC, Intel Xeon).", "HSE06 single point, 4 runs (174 atoms): 492 to 1,382 s each on 16 vCPUs (AMD EPYC, Intel Xeon)."]}